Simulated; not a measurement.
{"formula": "RbMg4Sb3", "space_group": "P4/mmm", "property": "refractive index and optical absorption", "method": {"name": "r²SCAN+rVV10 by independent particles, moved to HSE06's gap, without excitons, local fields, phonons or spin–orbit coupling", "program": "dft", "known_error": "In our tests on 54 crystals with direct gaps over 1.2 eV, it missed the refractive index measured below the gap by 3% on average, while Abbe numbers were about a quarter too high, and absorption near the edge was often only half the measured."}, "notes": ["If p, d or f levels of Sb form a band edge, spin–orbit coupling mixes them, which can brighten a weak or forbidden transition, though not one that parity forbids, and can shrink the spread between polarisations.", "The onsets share the error of HSE06's gap. In our tests on 150 semiconductors to which it gave 1 to 4 eV, HSE06 missed the measured gap by 0.3 eV on average, and was up to about 1 eV too narrow in ionic ones.", "The remaining notes are on the crystal's structure and ground state.", "Without spin–orbit coupling, a narrow gap in r²SCAN+rVV10 of a compound of Sb, Te, Hg or Tl can be too wide as well as too narrow."], "caution": "Some of these results are doubtful; see the notes after them.", "values": {"refractive_index_at_long_wavelengths": 2.89, "electronic_permittivity": 8.35, "refractive_index_at_589_nm": 3.37, "refractive_index_at_589_nm_by_polarisation": {"across c": 3.33, "along c": 3.45}, "birefringence_at_long_wavelengths": 0.034, "birefringence_at_589_nm": 0.12, "abbe_number": null, "onset_of_direct_absorption_at_1_per_μm_eV": 2.38, "onset_above_band_gap_eV": 1.08, "onset_of_direct_absorption_at_10_per_μm_eV": 2.81, "direct_absorption_at_589_nm_per_μm": 0.72, "efficiency_of_an_ideal_solar_cell_0.5_μm_thick_by_direct_absorption_percent": 13.5}, "structure": {"cell": {"a": 4.693, "c": 11.161}, "sites": [["Rb", "1a", 0, 0, 0], ["Mg", "4i", 0, 0.5, 0.3368], ["Sb", "1b", 0, 0, 0.5], ["Sb", "2h", 0.5, 0.5, 0.1981]], "relaxed_in": "r²SCAN+rVV10", "starting_structure": "a calculated one, made by putting other elements into a structure from the Materials Project or the Crystallography Open Database and relaxing it with the learned potential PET-OMat"}, "ground_state": {"method": "r²SCAN+rVV10", "program": "dft", "energy_above_hull_meV_per_atom": 0, "magnetic_order": "none"}, "notes_on_the_results": {"notes": ["Every transition is moved up by 0.19 eV, which makes the least direct gap 1.58 eV, as in HSE06. The band gap in HSE06 is 1.29 eV, and without phonons nothing is absorbed between the two.", "The transition across r²SCAN+rVV10's least direct gap, at Γ, is weak: its Kane energy 2|p|²/m is 0.06 eV, as a mean over polarisations (0.00 across c and 0.17 along c). The first transition at that point whose mean Kane energy is 1 eV or more lies 0.80 eV higher.", "Direct absorption that is under 1 per μm, but can still matter in a thick piece, begins at the least direct gap of 1.58 eV.", "Some polarisation reaches 1 per μm at 1.86 eV, but from 2.06 to 2.37 eV none does, and only at 2.41 eV do they all. By axis, it is first reached at 1.86 eV across c and 2.37 eV along c. In between, the strongest absorption falls back to 0.79 per μm, at 2.24 eV.", "Up to 9 eV, the mean ε₂, smoothed by 0.1 eV, has a peak of 23 at 3.8 eV.", "Light of 589 nm lies above the direct gap, so the index there is the real part of a complex one, which we haven't tested and which can change fast with the wavelength. The mean index rises by 0.5864 from 656 to 486 nm, for an Abbe number of 4.0, which doesn't count, since the crystal absorbs at or near those wavelengths.", "Sunlight (AM1.5G) offers 36.0 mA/cm² above the band gap of 1.29 eV, of which a film 500 nm thick on a mirror, with no reflection at its front, absorbs 15.1 by direct transitions. With only the radiative loss of a perfect absorber with that gap, a film's efficiency would be 13.5%.", "Spin–orbit coupling, which is left out, narrows the least direct gap by 0.17 eV, and may move the onsets by as much. The absorption at 589 nm could then be much stronger.", "A weaker band lies below the main absorption, and the onset at 1 per μm may be either's."]}, "run_times": {"this_property": ["HSE06 single point with band energies (8 atoms, 64 k-points, bands at 3 k-points): 13 s on 16 vCPUs (AMD EPYC).", "r²SCAN+rVV10 single point with independent-particle optics (8 atoms, 72 k-points, 91 bands, k·p interpolation between the k-points): 38 s on 4 vCPUs (AMD EPYC).", "r²SCAN+rVV10 single point with independent-particle optics (8 atoms, 72 k-points, 1 k-point for the optics, 14 empty bands): 19 s on 4 vCPUs (AMD EPYC).", "Together these used 7.3 vCPU-minutes."]}}